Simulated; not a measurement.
{"formula": "Cs2S2O3·H2O", "space_group": "C2/m", "property": "phonon spectrum", "method": {"name": "harmonic phonons by finite displacements in r²SCAN", "program": "The DFT code for the forces and phonopy 4.13 for the interpolation, with our own scripts for the force constants and sums", "known_error": "In our tests of r²SCAN on insulators without moments, the highest optical frequency at Γ, without any longitudinal shift, was typically 1.3% from the measured one (91 crystals) and the entropy at 298 K 1.2% (62), with nine in ten within about 6 and 4%, but one soft polar mode was 30% too low."}, "notes": ["The force constants are from frozen waves at 6 distinct wavevectors, on a superlattice that is at least 11 Å across.", "The LO–TO splitting is from Born charges and ε∞ found by perturbation theory with r²SCAN.", "The optical frequencies at Γ are without the shift of the longitudinal modes.", "The sums over the modes are given whether or not the crystal survives to each temperature, and leave out anharmonicity and thermal expansion.", "An instability between the calculated wavevectors could be missed, as could a weak one to a uniform strain.", "The Debye temperature is that of a Debye spectrum with the same mean frequency, and can lie far from the usual one, which rests on the sound waves.", "The dispersion's lines are in the reciprocal axes of the conventional cell, and run from Γ up to the wave that doubles the primitive cell. A point with * is interpolated, which is least sure for the lowest branches, and can make a real mode imaginary. At ζ = 0 the longitudinal modes have their shift for that direction.", "Wavevectors q are in the reciprocal axes of the conventional cell.", "The remaining notes are on the crystal's structure and ground state.", "The gap in r²SCAN is typically 20 to 30% too narrow, by our tests."], "structure": {"cell": {"a": 11.281, "b": 5.82, "c": 11.259, "beta": 95.15}, "sites": [["Cs", "4i", 0.1521, 0, 0.4215], ["Cs", "4i", 0.2289, 0, 0.8509], ["H", "8j", 0.0493, 0.1341, 0.1154], ["S", "4i", 0.4544, 0, 0.1296], ["S", "4i", 0.4665, 0, 0.3119], ["O", "4i", 0.1017, 0, 0.1206], ["O", "4i", 0.4055, 0, 0.6467], ["O", "8j", 0.0926, 0.2906, 0.6488]], "relaxed_in": "r²SCAN", "starting_structure": "a calculated one from the Materials Project"}, "values": {"has_imaginary_modes": false, "highest_frequency_cm-1": 3543, "optical_frequencies_at_gamma_cm-1": [32, 39, 49, 54, 54, 56, 64, 66, 68, 76, 82, 82, 90, 94, 96, 96, 97, 99, 111, 119, 123, 141, 141, 148, 155, 161, 169, 325, 329, 330, 333, 416, 417, 510, 523, 523, 529, 532, 559, 576, 600, 612, 620, 635, 669, 987, 1015, 1133, 1136, 1141, 1144, 1637, 1645, 3459, 3464, 3506, 3507], "highest_longitudinal_frequency_at_gamma_cm-1": 3535, "frequencies_at_zone_boundary_cm-1": {"q = (0, 0, 1/2)": [18, 19, 19, 30, 40, 41, 54, 55, 57, 64, 64, 68, 80, 84, 88, 92, 95, 97, 98, 99, 103, 116, 117, 127, 141, 141, 148, 155, 160, 170, 325, 327, 330, 334, 417, 417, 517, 525, 525, 527, 543, 558, 577, 600, 611, 636, 663, 666, 1013, 1015, 1133, 1136, 1141, 1144, 1637, 1645, 3459, 3464, 3506, 3507], "q = (1/2, 1/2, 1/2)": [33, 43, 44, 46, 48, 49, 52, 60, 63, 68, 73, 78, 79, 87, 92, 96, 96, 98, 105, 110, 110, 111, 118, 118, 144, 145, 145, 149, 161, 172, 324, 329, 334, 334, 416, 418, 485, 522, 526, 530, 545, 564, 583, 609, 622, 623, 638, 643, 987, 997, 1132, 1140, 1153, 1174, 1639, 1646, 3447, 3457, 3531, 3540], "q = (1, 0, 0)": [35, 35, 36, 40, 47, 49, 50, 58, 62, 68, 70, 77, 83, 84, 86, 87, 91, 96, 100, 100, 108, 115, 123, 129, 142, 145, 147, 154, 154, 164, 324, 332, 333, 334, 416, 417, 502, 523, 528, 529, 536, 558, 577, 598, 612, 616, 637, 652, 985, 1003, 1136, 1140, 1145, 1177, 1641, 1650, 3465, 3467, 3506, 3507], "q = (1, 0, 1/2)": [35, 36, 41, 43, 44, 51, 51, 59, 61, 64, 73, 78, 79, 84, 87, 89, 90, 94, 97, 100, 107, 117, 120, 133, 143, 144, 147, 153, 154, 165, 327, 328, 330, 339, 416, 417, 503, 525, 527, 530, 536, 559, 576, 599, 609, 636, 637, 640, 990, 1000, 1136, 1140, 1146, 1176, 1641, 1649, 3465, 3467, 3506, 3507], "q = (1/2, 1/2, 0)": [35, 42, 44, 45, 46, 47, 54, 56, 65, 66, 72, 78, 78, 83, 94, 94, 98, 103, 106, 108, 108, 115, 116, 119, 144, 145, 147, 148, 160, 173, 325, 329, 329, 338, 417, 417, 484, 523, 524, 534, 541, 563, 587, 608, 616, 624, 626, 653, 984, 999, 1132, 1140, 1153, 1174, 1639, 1646, 3447, 3457, 3531, 3541]}, "dispersion_cm-1": {"(ζ, 0, 0)": {"ζ = 0": [0, 0, 0, 32, 39, 49, 54, 55, 56, 64, 66, 68, 76, 82, 82, 90, 94, 96, 96, 99, 111, 113, 123, 141, 141, 143, 148, 155, 161, 169, 325, 329, 330, 333, 416, 417, 511, 523, 523, 529, 534, 559, 576, 600, 612, 620, 635, 669, 987, 1015, 1133, 1136, 1141, 1172, 1638, 1645, 3464, 3464, 3507, 3507], "ζ = 1/2*": [19, 22, 37, 41, 46, 50, 54, 54, 61, 63, 64, 66, 78, 82, 86, 87, 93, 96, 99, 101, 105, 118, 123, 135, 142, 143, 147, 155, 159, 167, 325, 331, 332, 333, 415, 417, 506, 523, 526, 529, 535, 558, 577, 599, 612, 618, 636, 660, 986, 1008, 1136, 1140, 1141, 1175, 1640, 1647, 3464, 3466, 3506, 3507], "ζ = 1": [35, 35, 36, 40, 47, 49, 50, 58, 62, 68, 70, 77, 83, 84, 86, 87, 91, 96, 100, 100, 108, 115, 123, 129, 142, 145, 147, 154, 154, 164, 324, 332, 333, 334, 416, 417, 502, 523, 528, 529, 536, 558, 577, 598, 612, 616, 637, 652, 985, 1003, 1136, 1140, 1145, 1177, 1641, 1650, 3465, 3467, 3506, 3507]}, "(0, ζ, 0)": {"ζ = 0": [0, 0, 0, 32, 39, 49, 54, 55, 56, 64, 66, 68, 76, 82, 88, 90, 94, 96, 96, 97, 108, 111, 119, 123, 141, 148, 149, 161, 169, 171, 325, 329, 330, 333, 416, 417, 510, 523, 523, 532, 533, 559, 594, 600, 612, 619, 635, 669, 987, 1015, 1133, 1136, 1144, 1170, 1637, 1645, 3459, 3464, 3507, 3535], "ζ = 1/2*": [38, 39, 42, 46, 46, 51, 58, 58, 62, 65, 70, 77, 80, 80, 91, 97, 98, 103, 104, 109, 110, 116, 116, 120, 143, 146, 147, 148, 160, 173, 325, 329, 329, 338, 417, 417, 484, 523, 523, 535, 541, 563, 587, 608, 616, 623, 626, 653, 984, 999, 1133, 1141, 1154, 1172, 1639, 1646, 3447, 3457, 3531, 3542], "ζ = 1": [35, 35, 36, 40, 47, 49, 50, 58, 62, 68, 70, 77, 83, 84, 86, 87, 91, 96, 100, 100, 108, 115, 123, 129, 142, 145, 147, 154, 154, 164, 324, 332, 333, 334, 416, 417, 502, 523, 528, 529, 536, 558, 577, 598, 612, 616, 637, 652, 985, 1003, 1136, 1140, 1145, 1177, 1641, 1650, 3465, 3467, 3506, 3507]}, "(0, 0, ζ)": {"ζ = 0": [0, 0, 0, 32, 39, 49, 54, 55, 56, 64, 66, 68, 82, 82, 88, 94, 96, 96, 97, 99, 110, 111, 119, 123, 141, 141, 148, 155, 162, 169, 325, 329, 330, 333, 416, 417, 518, 523, 523, 529, 543, 559, 576, 600, 612, 635, 660, 669, 1014, 1015, 1133, 1136, 1141, 1144, 1637, 1645, 3459, 3464, 3507, 3507], "ζ = 1/4*": [10, 11, 22, 28, 35, 51, 52, 56, 56, 64, 65, 68, 81, 83, 88, 93, 95, 96, 98, 99, 105, 115, 117, 126, 141, 141, 148, 155, 161, 169, 326, 326, 332, 333, 417, 417, 518, 523, 524, 528, 543, 558, 577, 600, 611, 636, 661, 668, 1013, 1015, 1133, 1136, 1141, 1144, 1637, 1645, 3459, 3464, 3506, 3507], "ζ = 1/2": [18, 19, 19, 30, 40, 41, 54, 55, 57, 64, 64, 68, 80, 84, 88, 92, 95, 97, 98, 99, 103, 116, 117, 127, 141, 141, 148, 155, 160, 170, 325, 327, 330, 334, 417, 417, 517, 525, 525, 527, 543, 558, 577, 600, 611, 636, 663, 666, 1013, 1015, 1133, 1136, 1141, 1144, 1637, 1645, 3459, 3464, 3506, 3507]}}, "density_of_states": {"bin_width_cm-1": 200, "percent_of_modes": [50, 7, 15, 8, 2, 8, 0, 0, 3, 0, 0, 0, 0, 0, 0, 0, 0, 7]}, "mean_frequency_cm-1": 594, "mean_frequency_by_element_cm-1": {"Cs": 60, "H": 1642, "S": 417, "O": 425}, "debye_temperature_of_the_mean_frequency_K": 1139, "widest_gap_cm-1": 1797, "branch_groups": [{"branches": 30, "range_cm-1": [0, 173], "kinetic_energy_percent": {"O": 40, "Cs": 40, "S": 18}}, {"branches": 4, "range_cm-1": [324, 339], "kinetic_energy_percent": {"O": 71, "S": 28}}, {"branches": 2, "range_cm-1": [415, 418], "kinetic_energy_percent": {"S": 69, "O": 29}}, {"branches": 5, "range_cm-1": [484, 545], "kinetic_energy_percent": {"O": 63, "H": 21, "S": 16}}, {"branches": 1, "range_cm-1": [558, 564], "kinetic_energy_percent": {"H": 88}}, {"branches": 6, "range_cm-1": [576, 669], "kinetic_energy_percent": {"H": 64, "S": 19, "O": 16}}, {"branches": 2, "range_cm-1": [984, 1015], "kinetic_energy_percent": {"O": 86, "S": 14}}, {"branches": 4, "range_cm-1": [1132, 1177], "kinetic_energy_percent": {"O": 56, "S": 44}}, {"branches": 2, "range_cm-1": [1637, 1650], "kinetic_energy_percent": {"H": 94}}, {"branches": 2, "range_cm-1": [3447, 3467], "kinetic_energy_percent": {"H": 96}}, {"branches": 2, "range_cm-1": [3506, 3543], "kinetic_energy_percent": {"H": 92}}], "zero_point_energy_meV_per_atom": 110.4, "vibrational_free_energy_meV_per_atom": {"50 K": 109, "100 K": 105, "200 K": 88, "298 K": 64, "600 K": -43, "1000 K": -235}, "vibrational_entropy_J_per_K_mol_atoms": {"50 K": 5.1, "100 K": 11.5, "200 K": 20.5, "298 K": 26.9, "600 K": 40.3, "1000 K": 51.4}, "isochoric_heat_capacity_J_per_K_mol_atoms": {"50 K": 7.4, "100 K": 11.1, "200 K": 14.9, "298 K": 17.3, "600 K": 20.8, "1000 K": 22.4}, "isochoric_specific_heat_at_298_K_J_per_g_K": 0.437, "mean_on_site_force_constant_N_per_m": {"Cs": 34, "H": 262, "S": 586, "O": 382}, "rms_displacement_along_one_axis_at_298_K_Å": {"Cs": 0.16, "H": 0.229, "S": 0.145, "O": 0.177}, "rms_displacement_along_one_axis_at_0_K_Å": {"Cs": 0.05, "H": 0.154, "S": 0.057, "O": 0.079}, "rms_displacement_by_axis_at_298_K_Å": {"Cs": {"a": 0.158, "b": 0.153, "c": 0.168}, "H": {"a": 0.212, "b": 0.216, "c": 0.255}, "S": {"a": 0.154, "b": 0.143, "c": 0.135}, "O": {"a": 0.174, "b": 0.167, "c": 0.19}}}, "ground_state": {"method": "r²SCAN", "program": "dft", "energy_above_hull_meV_per_atom": 28, "magnetic_order": "none"}, "notes_on_the_results": {"notes": ["The zone's boundary is listed only where a wave doubles the cell. The softest mode there has 69% of its kinetic energy on Cs, 16% on O and 15% on S, and moves the atoms mostly along b."]}, "run_times": {"this_property": ["r²SCAN single point, 37 runs (20 atoms, 32 k-points): 16 to 22 s each on 4 vCPUs (AMD EPYC), summing to 12 min.", "r²SCAN single point, 114 runs (40 atoms, 16 k-points): 9 to 20 s each on 16 vCPUs, summing to 25 min.", "r²SCAN DFPT permittivity and Born charges with their ground state (20 atoms, 24 k-points, further k-points of its own for the field's response): 15 s on 16 vCPUs (AMD EPYC).", "phonopy, phonon spectrum and thermal properties from given force constants (20 atoms): 6 s on 4 vCPUs (AMD EPYC).", "phonopy, phonon density of states from given force constants (20 atoms): 4 s on 4 vCPUs (AMD EPYC).", "phonopy, phonon dispersion from given force constants (20 atoms): 2 s on 4 vCPUs (AMD EPYC).", "Together these used 7.5 vCPU-hours."]}}